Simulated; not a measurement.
{"formula": "Mg3PuN4", "space_group": "P2/c", "property": "band gap", "method": {"name": "HSE06, without phonons or spin–orbit coupling", "program": "dft", "known_error": "We have no test on such magnets, and in our tests on four magnetic dioxides of actinides HSE06 missed the measured gap by 0.3 eV on average."}, "notes": ["Whether the gap is direct is judged in the zone of the magnetic cell, which is twice as large as the crystal's primitive cell and folds its bands.", "Spin–orbit coupling, which is left out, splits a partly filled f shell, and may change this gap markedly.", "The remaining notes are on the crystal's structure and ground state.", "A partly filled 5f shell has several states in r²SCAN, and a calculation can end in one that is up to 0.1 eV per atom above the lowest, with another gap and another ranking of the magnetic orders.", "r²SCAN puts the filled 5f levels of plutonium too high and the empty ones too low, so the real gap may be much wider than r²SCAN's.", "r²SCAN can choose the wrong magnetic order, or give one to a crystal that really has none."], "caution": "The crystal's structure or ground state is in some doubt; see the notes after the results.", "values": {"band_gap_eV": 1.54, "gap_type": "indirect", "least_direct_gap_eV": 1.79, "band_gap_with_spin_orbit_eV": null}, "structure": {"cell": {"a": 5.541, "b": 6.256, "c": 5.667, "beta": 112.6}, "sites": [["Mg", "2e", 0, 0.1142, 0.25], ["Mg", "2e", 0, 0.631, 0.25], ["Mg", "2f", 0.5, 0.8748, 0.25], ["Pu", "2f", 0.5, 0.3636, 0.25], ["N", "4g", 0.2535, 0.13, 0.0168], ["N", "4g", 0.2662, 0.3912, 0.5112]], "relaxed_in": "r²SCAN", "starting_structure": "a calculated one from the Alexandria database"}, "ground_state": {"method": "r²SCAN", "program": "dft", "energy_above_hull_meV_per_atom": 43, "band_gap_eV": 0.5, "band_gap_with_spin_orbit_eV": 0.47, "magnetic_order": "antiferromagnetic"}, "notes_on_the_results": {"notes": ["HSE06 with spin–orbit coupling isn't set up here for magnets. The change that the coupling makes in r²SCAN would leave a gap of 1.51 eV, but what it does to this partly filled shell there needn't hold in HSE06.", "The remaining notes are on the crystal's structure and ground state.", "The crystal lies 43 meV per atom above another structure of this formula, one built by analogy with a form of Ca₃UN₄, in space group I4/mmm.", "The ground state's moments on plutonium are the spins alone, without the orbital moments that spin–orbit coupling brings. The real moments on plutonium, and their order, may be quite different, or they may vanish.", "The ground state's band edges weren't searched for again with spin–orbit coupling, so its gap with that may be too wide."]}, "run_times": {"this_property": ["HSE06 single point with band energies (32 atoms, 20 k-points, bands at 7 k-points, spin-polarised): 11 min on 16 vCPUs (AMD EPYC).", "PBEsol+U single point, 6 runs (32 atoms, 10 k-points, spin-polarised): 17 to 89 s each on 4 vCPUs, summing to 4.0 min.", "PBEsol+U single point, 3 runs (32 atoms, 10 k-points, spin-polarised): 18 to 20 s each on one H100 GPU, summing to 57 s.", "PBEsol+U single point (32 atoms, 10 k-points, spin-polarised): 64 s on 16 vCPUs (AMD EPYC).", "PBEsol+U search for the lowest filling of the orbitals (32 atoms, 10 k-points, spin-polarised, light settings): 4.6 min on 4 vCPUs (Intel Xeon 6975P-C).", "HSE06 single point (32 atoms, 20 k-points, spin-polarised): 12 min on 16 vCPUs (Intel Xeon).", "Together these used 7.2 vCPU-hours and 57 s of an H100."]}}